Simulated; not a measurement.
{"formula": "Tl2MnIn2Cl6", "space_group": "C2/m", "property": "refractive index and optical absorption", "method": {"name": "r²SCAN+U+rVV10 by independent particles, moved to HSE06's gap, without excitons, local fields, phonons or spin–orbit coupling", "program": "dft", "known_error": "We have no test on magnets, and in our tests on 54 other crystals with direct gaps over 1.2 eV, it missed the refractive index measured below the gap by 3% on average."}, "notes": ["In a magnet one shift for all transitions is crude, and those within an ion's own shell, which colour many such crystals, are missing. If p, d or f levels of Tl form a band edge, spin–orbit coupling mixes them, which can brighten a weak or forbidden transition, though not one that parity forbids, and can shrink the spread between polarisations.", "Spin–orbit coupling, which is left out, narrows the band gap by an estimated 0.07 eV, and may move the onsets by as much.", "The onsets share the error of HSE06's gap. In our tests on 44 magnetic insulators of 3d metals, HSE06 missed the measured gap, mostly an edge of absorption, by 0.7 eV on average, and was usually too wide.", "The remaining notes are on the crystal's structure and ground state.", "In our tests on five chlorides and bromides, the gap in r²SCAN with a U was up to 1.5 eV too narrow.", "r²SCAN+U+rVV10 can choose the wrong magnetic order, or give one to a crystal that really has none."], "values": {"refractive_index_at_long_wavelengths": 2.08, "electronic_permittivity": 4.34, "refractive_index_at_589_nm": 2.2, "refractive_index_at_589_nm_by_polarisation": {"at 46° from c": 2.13, "at 31° from a": 2.17, "along b": 2.3}, "birefringence_at_long_wavelengths": 0.11, "birefringence_at_589_nm": 0.168, "abbe_number": null, "onset_of_direct_absorption_at_1_per_μm_eV": 3.02, "onset_above_band_gap_eV": 0.48, "onset_of_direct_absorption_at_10_per_μm_eV": 3.65, "direct_absorption_at_589_nm_per_μm": 0, "efficiency_of_an_ideal_solar_cell_0.5_μm_thick_by_direct_absorption_percent": 4.0}, "structure": {"cell": {"a": 8.2, "b": 11.595, "c": 7.258, "beta": 104.96}, "sites": [["Tl", "4g", 0, 0.2017, 0], ["Mn", "2c", 0, 0, 0.5], ["In", "4h", 0, 0.3562, 0.5], ["Cl", "4i", 0.1645, 0, 0.2437], ["Cl", "8j", 0.1952, 0.1549, 0.6887]], "relaxed_in": "r²SCAN+U+rVV10 (U = 1.7 eV on Mn)", "starting_structure": "a calculated one from the Alexandria database"}, "ground_state": {"method": "r²SCAN+U+rVV10", "program": "dft", "energy_above_hull_meV_per_atom": 68, "magnetic_order": "antiferromagnetic"}, "notes_on_the_results": {"notes": ["Every transition is moved up by 0.49 eV, which makes the least direct gap 2.54 eV, as in HSE06. That is also its band gap.", "The transition across r²SCAN+U+rVV10's least direct gap is forbidden or nearly so: its Kane energy 2|p|²/m is under 0.01 eV. The first transition at that point whose mean Kane energy is 1 eV or more lies 1.10 eV higher.", "Direct absorption that is under 1 per μm, but can still matter in a thick piece, begins at the least direct gap of 2.54 eV.", "Some polarisation reaches 1 per μm at 2.98 eV, and at 3.40 eV all of them do, a spread of 0.41 eV. The first polarisation lies along b and the last at 51° from a, 90° apart.", "Up to 10 eV, the mean ε₂, smoothed by 0.1 eV, has peaks of 4.5 at 4.3 eV and 6.0 at 6.1 eV.", "The mean index rises by 0.1067 from 656 to 486 nm, for an Abbe number of 11.3, which doesn't count, since the crystal absorbs at or near those wavelengths.", "Sunlight (AM1.5G) offers 5.8 mA/cm² above the band gap of 2.54 eV, of which a film 500 nm thick on a mirror, with no reflection at its front, absorbs 1.9. With only the radiative loss of a perfect absorber with that gap, a film's efficiency would be 4.0%.", "The remaining notes are on the crystal's structure and ground state.", "The spins lie 7.1 Å or more apart and hardly couple, so they would be paramagnetic at all but the lowest temperatures."]}, "run_times": {"this_property": ["HSE06 single point with band energies (22 atoms, 12 k-points, bands at 4 k-points, spin-polarised): 75 s on 32 vCPUs (Intel Xeon).", "PBEsol+U single point (22 atoms, 4 k-points, spin-polarised): 16 s on 4 vCPUs (Intel Xeon).", "HSE06 single point (22 atoms, 12 k-points, spin-polarised): 51 s on 32 vCPUs (Intel Xeon).", "r²SCAN+U+rVV10 single point with independent-particle optics (22 atoms, 64 k-points, 32-point k-mesh for the optics, 236 bands, k·p interpolation between the k-points, spin-polarised): 3.8 min on 16 vCPUs (Intel Xeon).", "r²SCAN+U+rVV10 single point with independent-particle optics (22 atoms, 64 k-points, 1 k-point for the optics, 52 empty bands, spin-polarised): 48 s on 16 vCPUs (AMD EPYC).", "Together these used 2.4 vCPU-hours."]}}